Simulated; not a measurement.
{"formula": "Yb4As3", "space_group": "I-43d", "property": "magnetic ground state among collinear orders", "method": {"name": "r²SCAN", "program": "dft", "known_error": "On compounds of Ce, Yb and the actinides in our tests, it told rightly whether a magnet has a net moment or is an antiferromagnet in 29 of 41, and gave moments to 30 of 43 that have no magnetic order. Its competing phases and elements may have used any of our builds. Put on one zero, their energies agreed within 0.13 meV per atom in nine of ten, but about one magnetic run in fifty ended in another state."}, "notes": ["The moments are spins alone, and a site's is that within a sphere whose radius is about 0.4 of its atom's shortest bond.", "The values with spin–orbit coupling rest on a further run, with no atom moved and the spins started along c. All the others leave it out.", "r²SCAN binds trivalent Yb too weakly, by about 0.6 eV for each Yb atom beyond its usual error, and divalent YbCl₂ by 0.4, in our tests against measurement."], "caution": "Some of these results are doubtful; see the notes after them.", "structure": {"cell": {"a": 8.755}, "sites": [["Yb", "16c", 0.0676, 0.0676, 0.0676], ["As", "12a", 0.375, 0, 0.25]], "relaxed_in": "r²SCAN", "starting_structure": "a measured one from the Crystallography Open Database"}, "values": {"magnetic_order": "ferromagnetic", "kind_of_order_is_decided_in_this_method": false, "net_moment_μB_per_formula_unit": 0.98, "magnetisation_T": 0.068, "site_moments_μB": {"Yb": [0.25, 0.22]}, "spin_polarisation_at_fermi_level_percent": -98, "with_spin_orbit": {"sizes_of_spin_moments_μB": {"Yb": 0.13}, "net_spin_moment_μB_per_formula_unit": 0.5}, "without_it_on_the_same_k_points": {"sizes_of_spin_moments_μB": {"Yb": 0.24}, "net_spin_moment_μB_per_formula_unit": 0.96}, "list_of_orders": [{"order": "spins opposed in 1/3 of the Yb–Yb pairs at 3.41 Å and 2/3 at 5.55 Å", "energy_meV_per_magnetic_atom": -0.7}, {"order": "spins opposed in 1/3 of the Yb–Yb pairs at 3.41 Å and 1/3 at 5.55 Å", "energy_meV_per_magnetic_atom": -0.6}, {"order": "spins opposed in 2/3 of the Yb–Yb pairs at 3.41 Å and half at 5.55 Å", "energy_meV_per_magnetic_atom": -0.5}, {"order": "spins opposed in half of the Yb–Yb pairs at 3.41 Å and half at 5.55 Å", "energy_meV_per_magnetic_atom": -0.5}, {"order": "parallel spins", "energy_meV_per_magnetic_atom": 0}]}, "measured": ["Measurements find no magnetic order, down to 0.045 K, for the crystal whose published structure has space group R3c (quoted by Fulde et al., arXiv:cond-mat/9504078, 1995)."], "ground_state": {"method": "r²SCAN", "program": "dft", "energy_above_hull_meV_per_atom": 0}, "notes_on_the_results": {"notes": ["By their coarse meshes of k-points, the list's energies can be several meV off.", "The polarisation is averaged over about 0.1 eV, and is negative since it favours the minority spin.", "The crystal's relaxation began in space group R3c with 14 atoms in the primitive cell, and ended within 0.03 Å of the higher symmetry of space group I-43d.", "The magnetic order is undecided, since the lowest states are too close to rank with confidence. One of them has opposed spins and no net moment, and the values are for another. DFT often gives a metal weak moments that the real one lacks, so this one's may not be real.", "No state is clearly lower than this one, of those found from 17 collinear starts. The list's distances and energies, per Yb, are from rougher runs with fewer k-points, on the structure relaxed from parallel spins. With the two compared states relaxed and with the full k-points, the best other state lies 0.2 meV per Yb lower. That is so slight that parallel spins are shown by convention. The list leaves out further states, from 0.0 up.", "It isn't a half-metal: the majority spin has a gap of 0.76 eV, but the Fermi level lies 0.10 eV below it. r²SCAN puts ytterbium's filled 4f states too high, which often closes a gap, and then makes its magnetic order and spin polarisation unreliable. In that functional the crystal's electrons nearly fill whole bands, so the real one may well be a semiconductor.", "Spin–orbit coupling takes the ground state's density of states at the Fermi level from 2.10 to 5.51 per eV per atom. So large a change may come from a sharp peak, and is then unreliable.", "Its moment on Yb probably comes from its 4f states lying too high, since divalent Yb has none."]}}